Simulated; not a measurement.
{"series": "CH3CH(CH3)NCHC* → CH3C(CH3)NCHC* + H*, on the clean faces of conductors", "what_changes": "the face", "about": "These values are gathered from the members' own records, and the series may have further members that aren't given here. A pair of members is compared in the methods that have both. The methods disagree on it if two put it in opposite orders, each by more than any stated margin, and it's otherwise too close to tell if one is within that margin. Signs are counted likewise. A percentage is null where the mean size is within the margin. Agreement between methods doesn't show that they're right.", "quantities": [{"quantity": "the reaction's energy, in eV", "methods_and_checks": ["Plane-wave PAW DFT. rev-vdW-DF2 made the structures and vibrations, from starts that learned potentials proposed, and r²SCAN+rVV10, optB88-vdW and RPBE are single points on those structures. optB88-vdW is close kin to rev-vdW-DF2, so their agreement shows little, and RPBE has no dispersion, so it binds large fragments too weakly. A star marks what is adsorbed. Each fragment is alone in its cell on a clean face, where a film that grows is crowded and rough. Energies are electronic, with no zero-point energy unless they say so. Against 9 binding energies of H, O and small molecules on Ru, Rh and Ir, derived from measurements, the mean absolute error was 0.33 eV (29% of the mean size) in rev-vdW-DF2, 0.49 (43%) in r²SCAN+rVV10, 0.33 (29%) in optB88-vdW and 0.29 (25%) in RPBE. In rev-vdW-DF2, all of them were too strong. RPBE's error is mostly that of NH₃ and two alkanes, which it binds too weakly or not at all. In rev-vdW-DF2, 7 differences between them of over 0.2 eV (0.61 on average) were 25% off, and 100% had the right sign. So rev-vdW-DF2 missed our pass mark (0.2 eV and 25%, with differences under 50% off and 85% right in sign). Trends between faces are barely tested. No measured case had a halogen, a precursor or a large ligand, or was on Mo or a compound."], "members": [{"member": "CoSi₂(111)", "rev-vdW-DF2": 0.41, "r²SCAN+rVV10": 0.36, "optB88-vdW": 0.46, "RPBE": 0.38}, {"member": "NiSi₂(111)", "rev-vdW-DF2": 0.86, "r²SCAN+rVV10": 0.79, "optB88-vdW": 0.87, "RPBE": 0.88}], "agreement": {"margin": 0.05, "all methods but RPBE": {"on_each_member's_sign": {"agree": 2, "disagree": 0}, "on_each_pair's_order": {"agree": 1, "disagree": 0}}, "all methods": {"on_each_member's_sign": {"agree": 2, "disagree": 0}, "on_each_pair's_order": {"agree": 1, "disagree": 0}}, "r²SCAN+rVV10 against rev-vdW-DF2": {"on_each_member's_sign": {"agree": 2, "disagree": 0}, "on_each_pair's_order": {"agree": 1, "disagree": 0}, "mean_difference": -0.06, "mean_absolute_difference_as_percent_of_the_mean_size": 9.4, "mean_absolute_difference_in_changes_between_members_as_percent_of_their_mean_size": 4.4}, "optB88-vdW against rev-vdW-DF2": {"on_each_member's_sign": {"agree": 2, "disagree": 0}, "on_each_pair's_order": {"agree": 1, "disagree": 0}, "mean_difference": 0.03, "mean_absolute_difference_as_percent_of_the_mean_size": 4.7, "mean_absolute_difference_in_changes_between_members_as_percent_of_their_mean_size": 8.9}, "RPBE against rev-vdW-DF2": {"on_each_member's_sign": {"agree": 2, "disagree": 0}, "on_each_pair's_order": {"agree": 1, "disagree": 0}, "mean_difference": -0.005, "mean_absolute_difference_as_percent_of_the_mean_size": 3.9, "mean_absolute_difference_in_changes_between_members_as_percent_of_their_mean_size": 11.1}}}, {"quantity": "the barrier, as the rise from the reactants to the highest of them, the top and the products, in eV", "methods_and_checks": ["Plane-wave PAW DFT. rev-vdW-DF2 made the structures and vibrations, from starts that learned potentials proposed, and r²SCAN+rVV10, optB88-vdW and RPBE are single points on those structures. optB88-vdW is close kin to rev-vdW-DF2, so their agreement shows little, and RPBE has no dispersion, so it binds large fragments too weakly. A star marks what is adsorbed. Each fragment is alone in its cell on a clean face, where a film that grows is crowded and rough. Energies are electronic, with no zero-point energy unless they say so. Against 15 barriers of small molecules on Ru, Rh, Ir and NiAl, derived from measurements (three are those of functionals that match molecular beams, one of them RPBE), the mean absolute error was 0.41 eV (46% of the mean size) in rev-vdW-DF2, 0.50 (55%) in r²SCAN+rVV10, 0.35 (39%) in optB88-vdW and 0.16 (18%) in RPBE. On average rev-vdW-DF2 put the 7 from the gas 0.56 eV (77%) too low, the 5 splittings on the surface 0.29 eV (31%) too low and the 3 recombinations 0.28 eV (22%) too high. In rev-vdW-DF2, 29 differences between them of over 0.2 eV (0.87 on average) were 58% off, and 86% had the right sign. So rev-vdW-DF2 missed our pass mark (0.2 eV and 25%, with differences under 50% off and 85% right in sign). RPBE met it. Trends between faces are barely tested. No measured case had a halogen, a precursor or a large ligand, or was on Mo or a silicide."], "members": [{"member": "CoSi₂(111)", "rev-vdW-DF2": 1.24, "r²SCAN+rVV10": 1.25, "optB88-vdW": 1.32, "RPBE": 1.47}, {"member": "NiSi₂(111)", "rev-vdW-DF2": 1.31, "r²SCAN+rVV10": 1.34, "optB88-vdW": 1.34, "RPBE": 1.49}], "agreement": {"margin": 0.05, "all methods but RPBE": {"on_each_member's_sign": {"agree": 2, "disagree": 0}, "on_each_pair's_order": {"agree": 0, "disagree": 0, "too_close_to_tell": 1}}, "all methods": {"on_each_member's_sign": {"agree": 2, "disagree": 0}, "on_each_pair's_order": {"agree": 0, "disagree": 0, "too_close_to_tell": 1}}, "r²SCAN+rVV10 against rev-vdW-DF2": {"on_each_member's_sign": {"agree": 2, "disagree": 0}, "on_each_pair's_order": {"agree": 1, "disagree": 0}, "mean_difference": 0.02, "mean_absolute_difference_as_percent_of_the_mean_size": 1.6, "mean_absolute_difference_in_changes_between_members_as_percent_of_their_mean_size": 28.6}, "optB88-vdW against rev-vdW-DF2": {"on_each_member's_sign": {"agree": 2, "disagree": 0}, "on_each_pair's_order": {"agree": 0, "disagree": 0, "too_close_to_tell": 1}, "mean_difference": 0.055, "mean_absolute_difference_as_percent_of_the_mean_size": 4.3, "mean_absolute_difference_in_changes_between_members_as_percent_of_their_mean_size": 71.4}, "RPBE against rev-vdW-DF2": {"on_each_member's_sign": {"agree": 2, "disagree": 0}, "on_each_pair's_order": {"agree": 0, "disagree": 0, "too_close_to_tell": 1}, "mean_difference": 0.205, "mean_absolute_difference_as_percent_of_the_mean_size": 16.1, "mean_absolute_difference_in_changes_between_members_as_percent_of_their_mean_size": 71.4}}}]}